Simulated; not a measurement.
{"formula": "LuMn4Al8", "space_group": "I4/mmm", "property": "phonon-limited electrical resistivity", "method": {"name": "An attempt at harmonic phonons and their coupling to each spin's electrons by linear response in PBEsol, without spin–orbit coupling, and then at the Boltzmann equation with the spins held as they came out, whose result our own script scales to the converged plasma energies", "program": "dft"}, "notes": ["Magnons and disorder of the spins are left out. They add to the resistivity and mix the two spins' currents, the more so the nearer the ordering temperature is, which isn't calculated here.", "These numbers are for spins that are held in order, which can itself make directions differ. If the real crystal orders only below 300 K, or not at all, then at 300 K its current isn't polarised, and any disordered moments may scatter more than the phonons do.", "It's in PBEsol since we don't run r²SCAN's linear response on magnets.", "The remaining notes are on the crystal's structure and ground state.", "A non-collinear magnetic order, of which none was calculated, may be lower.", "r²SCAN can give a metal moments that are too large, or that the real one lacks, and can choose the wrong order."], "caution": "Some of these results are doubtful; see the notes after them.", "structure": {"cell": {"a": 8.835, "c": 5.066}, "sites": [["Lu", "2a", 0, 0, 0], ["Mn", "8f", 0.25, 0.25, 0.25], ["Al", "8i", 0.3405, 0, 0], ["Al", "8j", 0.2804, 0.5, 0]], "relaxed_in": "r²SCAN", "starting_structure": "a calculated one from the Materials Project"}, "values": {"resistivity_300K_microohm_cm": null}, "ground_state": {"method": "r²SCAN", "program": "dft", "energy_above_hull_meV_per_atom": 0, "magnetic_order": "antiferromagnetic"}, "notes_on_the_results": {"notes": ["No value is given. PBEsol loses or turns 57% of its moments, so the response would be of another state than the ground state's. Either state may be the real one.", "The run's numbers follow all the same. They may be far off.", "The DFT code relaxed the crystal again in PBEsol, starting from the ground state's magnetic order, where its volume is 6.2% smaller. The moments within its atoms' spheres are 57% below the ground state's. Linear response gave its harmonic phonons and their coupling to each spin's electrons, on a mesh that stands for a supercell 12 Å wide.", "With the spins held as they came out, the Boltzmann equation gives a perfect crystal 49.6 μΩ cm from phonons at 300 K, as the inverse of its mean conductivity. It is 48.8 in the plane of a and b, and 51.3 along c. The mean free path, weighted by the current, is 6.01 nm.", "Carriers, in PBEsol: those of each spin have a plasma energy of 1.66 eV and 0.25 states per eV per atom, with λ = 0.28 and λ_tr = 0.26. λ_tr counts each collision by how much it turns the current.", "The two spins conduct alike along every direction, so the current isn't polarised.", "By Drude's formula, the resistivity is scaled from the plasma energies on the Fermi surface's mesh to the converged ones. On half as many points along each axis of that mesh, it differs by up to 2%. For any spin that carries much of the current, the full mesh's density of states is within 3% of the converged one. The phonons' own mesh wasn't refined. At q = (0.5, 0, 0), q = (0.5, 0, 0.5), q = (0.5, 0.5, 0) and q = (0.5, 0.5, 0.5) in the reciprocal axes of the cell that is given, where a distortion would double the magnetic cell, the phonons are merely interpolated, so an instability there could be missed.", "The remaining notes are on the crystal's structure and ground state.", "Against the structure on which the magnetic orders were first compared, the lowest one's relaxation strains the crystal by up to 2.5%."], "on_the_method": {"known_error": "It leaves out magnons and disorder of the spins, and in our tests it gave 0.24 to 0.79 times the measured resistivities of seven magnets that are ordered at 300 K, and Fe's current a polarisation of 21%, against 77% measured in a film (arXiv:2412.20531). Those runs had passed the checks that this one failed."}}, "run_times": {"this_property": ["PBEsol single point (26 atoms, 24 k-points, spin-polarised): 12 s on 4 vCPUs (Intel Xeon).", "PBEsol single point (26 atoms, 250 k-points, spin-polarised): 15 s on 16 vCPUs (Intel Xeon).", "PBEsol relaxation (26 atoms, 90 k-points, spin-polarised, 7 steps): 12 s on 16 vCPUs (AMD EPYC).", "PBEsol DFPT electron–phonon coupling with its ground state and Boltzmann resistivity (26 atoms, 108 k-points, 4-point q-mesh, 2,048-point fine k- and q-mesh, spin-polarised): 1.9 h on 60 vCPUs (Intel Xeon).", "Together these used 115 vCPU-hours."]}}